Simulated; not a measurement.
{"formula": "YbCdGe", "space_group": "P-62m", "property": "phonon-limited electrical resistivity", "method": {"name": "An attempt at harmonic phonons and their coupling to the electrons by linear response in PBEsol, with spin–orbit coupling, and then at the Boltzmann equation, whose result our own script scales to the converged plasma energy", "program": "dft", "known_error": "In our tests on 16 heavy metals it gave 0.6 to 1.3 times the measured resistivities, and typically 0.85 times, but no crystal in those tests has f electrons among its bands. Those runs had passed the checks that this one failed."}, "notes": ["The second relaxation has no spin–orbit coupling.", "It's in PBEsol since we don't run r²SCAN's linear response with spin–orbit coupling.", "The remaining notes are on the crystal's structure and ground state.", "r²SCAN binds trivalent Yb too weakly, by about 0.6 eV for each Yb atom beyond its usual error, and divalent YbCl₂ by 0.4, in our tests against measurement. It also puts Yb's filled 4f levels too high, which narrows the gap of a compound of divalent Yb or closes it."], "caution": "Some of these results are doubtful; see the notes after them.", "structure": {"cell": {"a": 7.264, "c": 4.382}, "sites": [["Yb", "3f", 0.4152, 0, 0], ["Cd", "3g", 0.7472, 0, 0.5], ["Ge", "1a", 0, 0, 0], ["Ge", "2d", "1/3", "2/3", 0.5]], "relaxed_in": "r²SCAN", "starting_structure": "a calculated one from the Materials Project"}, "values": {"resistivity_300K_microohm_cm": null}, "ground_state": {"method": "r²SCAN", "program": "dft", "energy_above_hull_meV_per_atom": 0, "magnetic_order": "none"}, "notes_on_the_results": {"notes": ["No value is given. It is a semimetal or a poor metal, with a plasma energy of 0.8 eV in PBEsol, whose few carriers depend too much on the functional and the mesh.", "The run's numbers follow all the same. They may be far off.", "The DFT code relaxed the crystal again in PBEsol, where its volume is 3.4% smaller. Linear response gave its harmonic phonons and their coupling to the electrons, with spin–orbit coupling, on a mesh that stands for a supercell 13 Å wide. The electrons' smearing of 0.4 eV, with which the phonons were calculated, can hide a weak charge-density wave. For the sums over the Fermi surface, the phonons and their coupling were interpolated onto a much denser mesh.", "By the Boltzmann equation, phonons give a perfect crystal 50.6 μΩ cm at 300 K, as the inverse of its mean conductivity. It is 74.9 in the plane of a and b, and 30.7 along c.", "Carriers, in PBEsol: a plasma energy of 0.82 eV, 0.19 states per eV per atom at the Fermi level, and a root mean square speed of 0.17 × 10⁶ m/s. The plasma energy is a root mean square over directions. It is 0.732 in the plane of a and b, and 0.970 along c.", "Scattering: λ = 0.03, and λ_tr = 0.04 with each collision counted by how much it turns the current. Half of λ_tr comes from phonons under 10.7 meV. The lifetime, by Drude's formula, is 144 fs.", "In μΩ cm, the resistivity is 1207 λ_tr over the square of the plasma energy in eV, times 0.98 for how fully 300 K excites the phonons, and times 0.82 for the rest: the current favours the states that scatter least, and the bands change within kT of the Fermi level. With only the temperature and the phonons' excitation changed, as in Ziman's formula, it rises by 0.349% per K at 300 K, and falls to 9.78 μΩ cm at 77 K, where that formula errs high. Half of the resistivity at 77 K comes from phonons under 9.7 meV.", "The mean free path, weighted by the current, is 27.7 nm. A square wire 8 nm wide along c, the best of three directions at right angles, would have 94.4 μΩ cm, if its walls scatter every electron diffusely. Wires in other directions may differ: in our two tests on cubic metals, they gave up to 7% more in NiAl, and about twice as much in ReO₃.", "By Drude's formula, the resistivity is scaled from the plasma energy on the Fermi surface's mesh to the converged one. The mean free path isn't scaled, and its change with the mesh isn't given. With an eighth of the points on the mesh for the Fermi surface, the resistivity comes out 1% higher, and changes by up to 3% along single directions, and the wire's differs by 2%. The density of states on the mesh for the Fermi surface is 7% below the converged one, so λ is probably about as much too low. The figure that is given for the states at the Fermi level is the converged one, and not the mesh's. The phonons' own mesh wasn't refined. At q = (0, 0, 0.5) and q = (0.5, 0, 0.5) in the reciprocal axes of the cell that is given, where a distortion would double the primitive cell, the phonons are merely interpolated, so an instability there could be missed.", "PBEsol treats the f electrons of Yb as ordinary band electrons, which is wrong where they are nearly localised. Their repulsion, which is left out, makes them heavier and scatters the carriers, so the real resistivity may be several times higher. Semilocal functionals put Yb's filled 4f levels too high, which makes metals of some of its compounds that are really insulators, and this may be one.", "The remaining notes are on the crystal's structure and ground state.", "Learned potentials relaxed some other structures of this formula and put them higher, and DFT didn't calculate them, so one may still be lower.", "The ground state's bands, in r²SCAN, touch or overlap only slightly, and that functional can close a real gap.", "Spin–orbit coupling takes the ground state's density of states at the Fermi level from 0.15 to 1.32 per eV per atom. So large a change may come from a sharp peak, and is then unreliable."]}, "run_times": {"this_property": ["PBEsol single point, 2 runs (9 atoms): 8 s (96 k-points) and 26 s (588 k-points) on 4 vCPUs (Intel Xeon).", "PBEsol relaxation (9 atoms, 225 k-points, 5 steps): 29 s on 4 vCPUs (Intel Xeon).", "PBEsol+SOC DFPT electron–phonon coupling with its ground state, Boltzmann resistivity and Eliashberg equations (9 atoms, 324 k-points, 12-point q-mesh, 6,144-point fine k- and q-mesh): 3.9 h on 60 vCPUs (Intel Xeon).", "Together these used 231 vCPU-hours."]}}